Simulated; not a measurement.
{"formula": "Cu2BeSnS4", "space_group": "I-42m", "property": "band gap", "method": {"name": "HSE06, without phonons or spin–orbit coupling, but for the values that name the coupling", "program": "dft", "known_error": "In our tests on 80 compounds of Cu or Ag, HSE06 missed the measured gap by 0.35 eV on average, and was usually too narrow."}, "notes": ["The change that spin–orbit coupling makes to the gap is from HSE06 made self-consistent with it.", "The remaining notes are on the crystal's structure and ground state.", "The ground state's two gaps alone don't show whether spin–orbit coupling has inverted the bands."], "values": {"band_gap_eV": 1.16, "gap_type": "direct", "valence_top_at": "Γ", "conduction_bottom_at": "Γ", "least_direct_gap_eV": 1.16, "band_gap_with_spin_orbit_eV": 1.15, "least_direct_gap_with_spin_orbit_eV": 1.15}, "structure": {"cell": {"a": 5.23, "c": 10.708}, "sites": [["Cu", "4d", 0, 0.5, 0.25], ["Be", "2a", 0, 0, 0], ["Sn", "2b", 0, 0, 0.5], ["S", "8i", 0.2243, 0.2243, 0.1255]], "relaxed_in": "r²SCAN", "starting_structure": "a calculated one, made by putting other elements into a structure from the Materials Project or the Crystallography Open Database and relaxing it with the learned potential PET-OMat"}, "ground_state": {"method": "r²SCAN", "program": "dft", "energy_above_hull_meV_per_atom": 26, "band_gap_eV": 0.34, "band_gap_with_spin_orbit_eV": 0.32, "magnetic_order": "none"}, "run_times": {"this_property": ["HSE06 single point with band energies (8 atoms, 5×5×5 k-mesh, bands at 1 k-point): 29 s on 16 vCPUs (AMD EPYC).", "HSE06+SOC single point (8 atoms, 5×5×5 k-mesh): 2.9 min on 16 vCPUs (Intel Xeon).", "Together these used 53 vCPU-minutes."]}}